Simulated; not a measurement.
{"formula": "Cs5Nb2S4Cl9", "space_group": "Immm", "property": "refractive index and optical absorption", "method": {"name": "r²SCAN+rVV10 by independent particles, moved to HSE06's gap, without excitons, local fields, phonons or spin–orbit coupling", "program": "dft", "known_error": "In our tests on 54 crystals with direct gaps over 1.2 eV, it missed the refractive index measured below the gap by 3% on average, while Abbe numbers were about a quarter too high, and absorption near the edge was often only half the measured."}, "notes": ["The onsets share the error of HSE06's gap. We have no test on such crystals, and in our tests on other compounds of early transition metals HSE06 was usually wider than the measured gap, mostly an edge of absorption, by 0.4 to 1.0 eV.", "Coordinates of k are in the reciprocal axes of the conventional cell.", "The remaining notes are on the crystal's structure and ground state.", "The gap in r²SCAN+rVV10 is typically 20 to 30% too narrow, by our tests."], "values": {"refractive_index_at_long_wavelengths": 1.94, "electronic_permittivity": 3.76, "refractive_index_at_589_nm": 2.01, "refractive_index_at_589_nm_by_polarisation": {"along a": 1.98, "along b": 1.95, "along c": 2.11}, "birefringence_at_long_wavelengths": 0.099, "birefringence_at_589_nm": 0.154, "abbe_number": null, "onset_of_direct_absorption_at_1_per_μm_eV": 3.39, "onset_above_band_gap_eV": 0.7, "onset_of_direct_absorption_at_10_per_μm_eV": 3.45, "direct_absorption_at_589_nm_per_μm": 0, "efficiency_of_an_ideal_solar_cell_0.5_μm_thick_by_direct_absorption_percent": 2.0}, "structure": {"cell": {"a": 7.167, "b": 10.336, "c": 16.25}, "sites": [["Cs", "2a", 0, 0, 0], ["Cs", "8l", 0, 0.2798, 0.3369], ["Nb", "4j", 0.5, 0, 0.4106], ["S", "8n", 0.2475, 0.4029, 0], ["Cl", "2b", 0, 0.5, 0.5], ["Cl", "8l", 0, 0.254, 0.1295], ["Cl", "8m", 0.2596, 0, 0.2962]], "relaxed_in": "r²SCAN+rVV10", "starting_structure": "a calculated one from the Materials Project"}, "ground_state": {"method": "r²SCAN+rVV10", "program": "dft", "energy_above_hull_meV_per_atom": 0, "magnetic_order": "none"}, "notes_on_the_results": {"notes": ["Every transition is moved up by 0.81 eV, which makes the least direct gap 2.69 eV, as in HSE06. That is also its band gap.", "The transition across r²SCAN+rVV10's least direct gap, at the zone-boundary point k = (0.5, 0.5, 0), is forbidden or nearly so: its Kane energy 2|p|²/m is under 0.01 eV. The first transition at that point whose mean Kane energy is 1 eV or more lies 1.98 eV higher.", "Direct absorption that is under 1 per μm, but can still matter in a thick piece, begins at the least direct gap of 2.69 eV.", "Some polarisation reaches 1 per μm at 3.29 eV, and each has done so by 4.04 eV. But they don't all reach it at once until 4.22 eV. By axis, it is first reached at 4.04 eV along a, 3.29 eV along b and 3.40 eV along c.", "Up to 10 eV, the mean ε₂, smoothed, has 7 peaks, of which the lowest in energy and the most prominent are 1.8 at 3.6 eV, 2.2 at 4.8 eV, 3.5 at 5.7 eV and 3.5 at 7.3 eV.", "The mean index rises by 0.0652 from 656 to 486 nm, for an Abbe number of 15.5, which doesn't count, since the crystal absorbs at or near those wavelengths.", "Sunlight (AM1.5G) offers 4.1 mA/cm² above the band gap of 2.69 eV, of which a film 500 nm thick on a mirror, with no reflection at its front, absorbs 0.9. With only the radiative loss of a perfect absorber with that gap, a film's efficiency would be 2.0%."]}, "run_times": {"this_property": ["HSE06 single point (20 atoms, 32 k-points): 22 s on 32 vCPUs (AMD EPYC).", "r²SCAN+rVV10 single point with independent-particle optics, 2 runs (20 atoms, 32 k-points): 41 s (1 k-point for the optics, 48 empty bands) and 13 min (116 empty bands) on 4 vCPUs (AMD EPYC).", "Together these used 68 vCPU-minutes."]}}